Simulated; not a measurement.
{"subject": "Segregation of W in place of Co to the coincidence interface of Si-terminated CoSi2(111) with β-Si3N4(0001)", "series": ["Guests in place of Co at the coincidence interface of Si-terminated CoSi2(111) with β-Si3N4(0001), in which the guest changes", "W in place of Co at the interfaces of CoSi2 (fluorite), in which the other material or the faces that meet changes"], "method": "Plane-wave PAW r²SCAN, at a cutoff of 510 eV, with no spin–orbit coupling, zero-point energy or entropy. The periodic cell has 116 sites and one guest for every 0.49 nm² of the interface, 7.5 Å from its images. Its size is fixed, and its second interface, whose atoms are held, is 15.3 Å away across the CoSi2. The learned potential PET-MAD proposed forms at the interface from 24 starts. r²SCAN relaxed 4 of those forms, mostly the likeliest to be lowest. The perfect crystal, in a cell of 96 sites, was searched likewise. Throughout, the perfect crystal included, the guest replaces one Co atom. It may prefer another sort of site, which isn't compared here. A guest beside a vacancy wasn't tried, and a large one may lie lower there. Nor was it tried on the sites of the Si3N4 or inside that, where it may lie lower. Relaxations ran to 0.015 eV/Å, looser than the program's default, on 6 k-points with a Gaussian smearing of 0.25 eV. Each energy is a single point on 42 k-points, at a smearing of 0.15 eV, with a search for lower electronic states, extrapolated to no smearing. In those the program solves a few k-points and interpolates to the rest, which isn't its default, and the search's trials take a coarser mesh. The other cells' meshes are about as dense. The other methods are such single points on r²SCAN's lowest structures, scaled to their own volume of CoSi2: PBEsol (480 eV, lengths × 0.9993) and RPBE (480 eV, lengths × 1.0144). Neighbours are an element's atoms up to 1.25 times as far as its nearest. A segregation energy is a form's energy less that of the guest's lowest form in the perfect crystal, so a negative one means that the interface binds it. Whether the guest would dissolve or precipitate isn't tested.", "known_errors": "In our tests on 6 cases at interfaces, twice the area moved the lowest segregation energy by 0.04 eV on average (8% of the mean size, and at most 0.11 eV), and the change in the work of separation by 0.07 eV on average (8% of the mean size, and at most 0.18 eV). Harder searches on other potentials found a form over 0.05 eV lower, in the bulk or at the interface, in none of 20 random cases, and on the faces in 4 of 20. None of those tests had a compound wire or SiO2. ", "lab_check": "Too few measurements could be compared to pass or fail our segregation energies at interfaces. Against the only one, a loosely measured enthalpy at Al's interface with Al₂O₃, r²SCAN bound the guest too weakly, by 57% of the measured size.", "clean_interface": {"method": "r²SCAN", "surface_cells_of_wire_and_partner": [4, 1], "angle_between_their_shortest_lattice_vectors_deg": 0.0, "wire_strain_percent": 0, "partner_principal_strains_percent": [-1.2, -1.2], "wire_thickness_A": 15.3, "partner_thickness_A": 11.9, "wire_atoms_in_a_full_layer": 12, "wire_atoms_added_at_the_interface": 0, "wires_outer_layers": [{"atoms": 12, "spacing_from_the_partners_first_layer_A": 2.38}], "pairs_across_the_interface": {"Co-N": {"shortest_A": 2.93}, "Co-Si": {"shortest_A": 2.3, "within_2.84_A": {"pairs_per_nm2": 6.1, "mean_A": 2.3}}, "Si-N": {"shortest_A": 1.77, "within_2.18_A": {"pairs_per_nm2": 8.2, "mean_A": 1.8}}, "Si-Si": {"shortest_A": 2.6, "within_2.66_A": {"pairs_per_nm2": 6.1, "mean_A": 2.6}}}, "a_layer_of_the_wire": "It has 3 planes, over which its values are means. The outermost plane is 1.64 Å from the partner's first layer.", "work_of_separation_J_m2": 3.08, "work_of_parting_one_layer_within_the_wire_J_m2": 3.13, "found_by": "learned potentials' searches over translations and the number of the wire's formula units, with the lowest forms relaxed in r²SCAN. The orientation and termination were chosen, and the interface was kept sharp."}, "doubts": ["Some of these results are doubtful; see the notes after them."], "in_the_perfect_crystal": [{"form": "off its site, with one Co site left empty 2.6 Å away", "r²SCAN": {"site_without_the_guest": {"neighbours": "8 Si at a mean 2.30 Å", "Voronoi_volume_A3": 10.6}, "guest_off_that_site_A": 2.56, "guest_to_neighbours_A": {"Si": [2.42, 2.42, 2.42, 2.42, 2.52, 2.52, 2.52, 2.52], "Co": [2.68, 2.68, 2.68, 2.68, 2.69]}, "guest_Voronoi_volume_A3": 11.5, "largest_move_of_the_host_A": 0.19, "guest_Bader_charge_e": 0.12}}], "at_the_interface": [{"form": "in place of Co, 1.7 Å from the plane (the roomiest site)", "such_places_per_nm2": 2.04, "r²SCAN": {"site_without_the_guest": {"neighbours": "7 Si at a mean 2.32 Å", "Voronoi_volume_A3": 12.5}, "guest_to_neighbours_A": {"Si": [2.46, 2.47, 2.47, 2.47, 2.52, 2.52, 2.52], "Co": [3.27, 3.27, 3.27, 3.9, 3.91, 3.91]}, "guest_Voronoi_volume_A3": 15.6, "largest_move_of_the_host_A": 0.3, "guest_Bader_charge_e": -0.01, "segregation_energy_eV": -1.18}}, {"form": "off its site, 2.9 Å from the plane, with one Co site (the tightest) left empty 2.2 Å away", "such_places_per_nm2": 6.13, "r²SCAN": {"site_without_the_guest": {"neighbours": "8 Si at a mean 2.31 Å and 2 N at a mean 3.04 Å", "Voronoi_volume_A3": 10.7}, "guest_off_that_site_A": 2.2, "guest_to_neighbours_A": {"Si": [2.35, 2.4, 2.44, 2.48, 2.5, 2.52, 2.58, 2.65], "Co": [2.67, 2.71, 2.75, 2.78, 2.81]}, "guest_Voronoi_volume_A3": 12.0, "largest_move_of_the_host_A": 0.56, "guest_Bader_charge_e": 0.1, "segregation_energy_eV": -0.17}}], "lowest_form": {"segregation_energy_eV": {"r²SCAN": -1.18, "PBEsol": -1.0, "RPBE": -1.01}, "agreement": "The methods agree on the sign. In r²SCAN, PBEsol and RPBE the interface binds the guest. They span 0.18 eV, or 15% of the largest."}, "cohesion": {"method": "The cell is parted between its two materials by 13 Å of vacuum, with a dipole correction, and relaxed. The change in the work of separation is the guest's energy on the faces less that in its lowest form at the interface (Rice and Wang's measure), so a positive one strengthens it and a negative one embrittles it. This is ideal brittle parting, with no plasticity, and it matters only as far as the guest gathers there. r²SCAN relaxed 2 of the potential's forms on the faces. The two materials stay joined at the cell's second interface.", "lab_check": "This sort missed its lab check, of the sign of a guest's effect on adhesion. With the guest in the lowest form that counted on either face, r²SCAN (in some cases r²SCAN+rVV10) had the right sign in 12 of 13 cases where it lowers a measured adhesion, and in 6 of 11 where it raises one (3 of 11 before we found values on oxides' faces unsound, and stopped counting them). With the guest kept on the wire's face those were 9 of 13 and 9 of 11. Most of the measurements are loose, and a bare face can be far more reactive than a real one.", "doubts": ["Some of these results are doubtful; see the notes after them."], "with_the_guest_on_the_face_of_the_wire": {"form": "in place of Co, 0.3 Å beneath the outermost plane of the face of CoSi2, though open to the vacuum", "r²SCAN": {"site_without_the_guest": {"neighbours": "7 Si at a mean 2.29 Å"}, "guest_off_that_site_A": 0.32, "guest_to_neighbours_A": {"Si": [2.51, 2.51, 2.51, 2.54, 2.54, 2.54, 2.55], "Co": [3.37, 3.38, 3.38, 4.04, 4.04, 4.04, 4.16, 4.17, 4.17]}, "largest_move_of_the_host_A": 0.5, "guest_Bader_charge_e": 0.2, "change_in_work_function_eV": -0.28, "segregation_energy_eV": -0.92}, "change_in_work_of_separation_eV_per_guest": {"r²SCAN": 0.26, "PBEsol": 0.22, "RPBE": 0.2}, "at_this_coverage": {"r²SCAN": {"J_m2": 0.09, "percent_of_the_clean_work": 2.8}}, "agreement": "The methods agree on the sign. In r²SCAN, PBEsol and RPBE it raises the work of this parting, which may not be the easiest. They span 0.06 eV, or 23% of the largest."}, "with_the_guest_on_the_face_of_the_other_material": "No form there counted, so there's no value, though that parting may be the easier one.", "notes_on_the_results": {"doubts": ["So its faces are metastable, and the value of a guest that disturbs them is unsure by up to about 0.8 eV."]}}, "structure": {"about": "The lowest form at the interface, relaxed in r²SCAN, in Å, from the guest outwards. The interface is normal to z.", "cell": [[7.517, 0.0, 0.0], [-3.759, 6.51, 0.0], [3.759, -2.17, 27.273]], "atoms": "W 0.00 0.00 0.00; Si -1.78 1.37 -1.00; Si 2.08 0.86 -1.00; Si -0.30 -2.23 -1.00; Si 0.00 0.00 -2.47; Si -0.40 2.37 0.74; Si -1.86 -1.54 0.74; Si 2.26 -0.84 0.74; Co -3.27 -0.02 -0.02; Co 1.65 -2.82 -0.02; Co 1.62 2.84 -0.02; N -1.47 -1.98 2.38; N 2.46 -0.28 2.38; N -0.98 2.27 2.38; N 0.00 0.00 3.67; Co 1.96 1.01 -3.22; Co -0.10 -2.21 -3.22; Co -1.86 1.19 -3.22; Si -1.37 -1.02 3.77; Si 1.57 -0.67 3.77; Si -0.20 1.70 3.77; Si 1.41 -3.22 2.24; Si -3.49 0.39 2.24; Si 2.08 2.83 2.24; Si -3.76 2.17 0.36; Si -3.63 -0.02 -2.43; Si 3.76 -2.17 -0.86; Si 0.06 2.16 -4.00; Si 1.84 -1.13 -4.00; Si -1.90 -1.03 -4.00; Si -1.92 3.38 -2.43; N 1.34 -2.37 3.75; N -2.72 0.03 3.75; N 1.38 2.34 3.75; N -3.76 2.17 2.23; Co 3.76 -2.17 -3.18; N -1.40 -1.95 5.22; N 2.40 -0.23 5.22; N -0.99 2.20 5.22; Si -3.76 2.17 -4.02; Si 1.89 1.08 -5.53; Si -1.88 1.10 -5.53; Si -0.01 -2.17 -5.53; Si 1.37 -3.31 5.20; Si -3.55 0.48 5.20; Co 0.01 2.17 -6.28; Co 1.87 -1.09 -6.28; Co -1.89 -1.08 -6.28; N 0.00 0.00 6.65; N -3.76 2.17 5.17; Si -1.37 -1.03 6.67; Si 1.58 -0.67 6.67; Si -0.20 1.71 6.67; Si -5.73 3.16 -2.43; Si 3.76 -2.17 -5.50; Si 0.00 0.00 -7.04; N 1.40 -2.38 6.66; N -2.76 -0.01 6.66; N 1.37 2.40 6.66; Co -3.76 2.17 -6.31; Si -1.88 3.26 -7.04; Si -3.76 0.00 -7.05; N -1.39 -1.95 8.13; N 2.39 -0.23 8.13; N -0.99 2.19 8.13; Si 5.94 -3.67 5.20; Si -1.86 -1.10 -8.57; Si 1.89 -1.06 -8.57; Si -0.03 2.17 -8.56; Si 1.37 -3.31 8.11; Si 3.96 0.47 8.11; N -3.76 2.17 8.10; Co 0.00 0.00 -9.35; N 0.00 0.00 9.60; Si -5.64 3.26 -7.05; Si -3.76 2.17 -8.59; Si -1.38 -1.01 9.59; Si 1.57 -0.68 9.59; Si -0.19 1.71 9.59; N 1.40 -2.39 9.57; N -2.78 -0.01 9.57; N 1.37 2.42 9.57; Co -3.71 0.01 -9.35; Co -1.91 3.30 -9.35; Si -1.84 1.12 -10.11; Si -0.05 -2.15 -10.11; Si 1.89 1.03 -10.11; Si 5.94 -3.66 8.11; Si 3.76 -2.17 -10.02; N -1.39 -1.92 11.05; N 2.36 -0.23 11.05; N -0.97 2.17 11.05; Co -5.66 3.21 -9.35; Si 1.39 -3.35 11.01; Si 0.00 0.01 -11.69; Si 3.92 0.48 11.01; N -3.76 2.18 11.01; Si -3.59 0.01 -11.59; Si -1.97 3.41 -11.59; N 0.00 0.01 12.56; Co -0.27 -2.15 -12.44; Co -1.73 1.31 -12.44; Co 2.00 0.85 -12.44; Si -1.49 -1.04 12.57; Si 1.65 -0.76 12.57; Si -0.16 1.82 12.57; N 1.42 -2.46 12.45; Co 3.76 -2.16 -12.27; Si 5.97 -3.62 11.01; Si -5.72 3.11 -11.59; N 4.68 0.01 12.45; Si -1.98 -0.91 -13.20; Si 1.78 -1.25 -13.20; Si 0.20 2.18 -13.20; Si -3.76 2.18 -12.84; N 5.18 -4.05 12.45"}, "notes_on_the_results": {"doubts": ["This cell is only 7.5 Å wide, so its energies depend on the coverage. "]}, "run_times": ["relaxations with the learned potential PET-MAD, which propose the guest's sites, 3 runs (96 to 116 atoms): 124 to 184 s each on 16 vCPUs (AMD EPYC).", "r²SCAN relaxation, 16 runs (96 to 116 atoms): 70 to 658 s each on 8 vCPUs (AMD EPYC, AMD EPYC 9755, Intel Xeon).", "r²SCAN single point, with a search for lower electronic states, in the DFT code, 5 runs (96 to 116 atoms): 477 to 3,750 s each on 8 vCPUs (AMD EPYC, Intel Xeon).", "PBEsol stresses of the perfect crystal, for its lattice, in the DFT code (3 atoms): 6 s on 16 vCPUs (AMD EPYC).", "PBEsol single point, with a search for lower electronic states, in the DFT code, 5 runs (96 to 116 atoms): 261 to 503 s each on 8 vCPUs (AMD EPYC, Intel Xeon).", "RPBE stresses of the perfect crystal, for its lattice, in the DFT code (3 atoms): 6 s on 16 vCPUs (AMD EPYC).", "RPBE single point, with a search for lower electronic states, in the DFT code, 5 runs (96 to 116 atoms): 225 to 479 s each on 8 vCPUs (AMD EPYC, AMD EPYC 9755).", "r²SCAN single point, with a search for lower electronic states, in the DFT code (116 atoms): 40 s on one H200.", "r²SCAN single point, with a search for lower electronic states, in the DFT code (116 atoms): 44 s on one H100.", "PBEsol single point, with a search for lower electronic states, in the DFT code (116 atoms): 23 s on one H200.", "RPBE single point, with a search for lower electronic states, in the DFT code (116 atoms): 22 s on one H200."]}